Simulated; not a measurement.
{"formula": "Hf5ZrIn6", "space_group": "Immm", "property": "orbital make-up of the electronic states", "method": {"name": "r²SCAN, with Löwdin's projections of the states", "program": "our DFT code", "known_error": "In our tests on 61 crystals, our DFT code and VASP agreed within 0.05 eV on a centre and 1 point on a share nine times in ten, but another choice of orbitals often changes a share by 10 to 60% of itself, and typically moves a centre by 0.1 eV, or by 0.3 for an early metal's d and 0.7 for a metal's p."}, "notes": ["Our DFT code projects the states on free atoms' orbitals, made orthogonal by Löwdin's method, and our own script averages over energy, so counts and shares are approximate.", "A shell's centre is the mean energy of the middle 80% of its filled states, over all its element's atoms, and its marks are the means around their 10% and 90% points. Its count includes its share of the bonds, so a formally empty shell has one too.", "Energies are from the Fermi level, and states are counted down to −17 eV. A shell may have gaps between its marks, so its centre is a mean and needn't be a level. Weight in a distant band can pull a mark far out, and the centre too.", "Densities of states are of both spins, and are converged to about 5%, except beside narrow peaks and in dips. Those at the Fermi level are averaged over about 0.1 eV, so beside a steep edge they take in its tail.", "The rest of the states lies in shells that aren't named, such as most elements' outer s, or in no orbital, as between the atoms. Most metals' empty p shells aren't projected on, so their neighbours' counts and shares take in part of that weight.", "These states are calculated without spin–orbit coupling, which would split Hf 5d and In 5p."], "values": {"filled_shells": {"Hf 5d": {"electrons_per_atom": 3.1, "centre_eV": -1.77, "lower_mark_eV": -5.2, "upper_mark_eV": -0.3}, "Zr 4d": {"electrons_per_atom": 3.2, "centre_eV": -1.63, "lower_mark_eV": -4.8, "upper_mark_eV": -0.3}, "In 5s": {"electrons_per_atom": 1.0, "centre_eV": -6.34, "lower_mark_eV": -8.8, "upper_mark_eV": -3.0}, "In 5p": {"electrons_per_atom": 2.3, "centre_eV": -3.12, "lower_mark_eV": -7.1, "upper_mark_eV": -0.9}}, "states_at_the_fermi_level_per_eV_per_atom": 0.58, "mean_states_per_eV_per_atom_in_ranges_from_the_fermi_level": {"−1.5 to 0 eV": 0.69, "−0.3 to 0 eV": 0.62, "0 to 0.3 eV": 0.49, "0 to 1.5 eV": 0.5}, "shares_at_the_fermi_level_percent": {"Hf 5d": 64, "In 5p": 15, "Zr 4d": 13, "In 5s": 2, "the rest": 6}, "states_at_the_fermi_level_per_eV_per_atom_of_its_element": {"Hf 5d": 0.89, "Zr 4d": 0.92, "In 5s": 0.023, "In 5p": 0.18}}, "structure": {"cell": {"a": 4.393, "b": 8.88, "c": 13.189}, "sites": [["Hf", "2a", 0, 0, 0], ["Hf", "4i", 0, 0, 0.332], ["Hf", "4j", 0.5, 0, 0.1666], ["Zr", "2d", 0.5, 0, 0.5], ["In", "4h", 0, 0.2504, 0.5], ["In", "8l", 0, 0.2498, 0.1669]], "relaxed_in": "r²SCAN", "starting_structure": "a calculated one from the Alexandria database"}, "ground_state": {"method": "r²SCAN", "program": "our DFT code", "energy_above_hull_meV_per_atom": 0, "magnetic_order": "none"}, "notes_on_the_results": {"notes": ["Within 1.5 eV of the Fermi level the density of states, per eV and atom and averaged over about 0.1 eV, is highest (0.97) at −0.70 eV. It stays above half of that from −1.18 to +0.13 eV. Within 1.5 eV of the Fermi level it is lowest (0.44) at +0.90 eV."]}, "run_times": {"this_property": ["Our DFT code, r²SCAN single point with density of states (12 atoms, 9×9×9 k-mesh, 17×17×17 k-mesh for the density of states): 4.3 min on 16 vCPUs (Intel Xeon)."]}}